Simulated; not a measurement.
{"formula": "ZnBeSe2", "space_group": "P-4m2", "property": "band gap", "method": {"name": "HSE06, without phonons or spin–orbit coupling, but for the values that name the coupling", "program": "dft", "known_error": "In our tests on 150 semiconductors to which it gave 1 to 4 eV, HSE06 missed the measured gap by 0.3 eV on average, and was up to about 1 eV too narrow in ionic ones."}, "notes": ["The change that spin–orbit coupling makes to the gap is from HSE06 made self-consistent with it.", "In our tests on 16 gaps under 4 eV, HSE06 with the coupling was 0.2 eV narrower than measured on average, and it can be 1 eV narrower in an ionic crystal."], "structure": {"cell": {"a": 3.812, "c": 5.469}, "sites": [["Zn", "1a", 0, 0, 0], ["Be", "1c", 0.5, 0.5, 0.5], ["Se", "2g", 0, 0.5, 0.275]], "relaxed_in": "r²SCAN", "starting_structure": "a calculated one from the Open Quantum Materials Database"}, "values": {"band_gap_eV": 3.51, "gap_type": "direct", "valence_top_at": "Γ", "conduction_bottom_at": "Γ", "least_direct_gap_eV": 3.51, "band_gap_with_spin_orbit_eV": 3.36, "least_direct_gap_with_spin_orbit_eV": 3.36}, "ground_state": {"method": "r²SCAN", "program": "dft", "energy_above_hull_meV_per_atom": 27, "band_gap_eV": 3.01, "magnetic_order": "none"}, "run_times": {"this_property": ["HSE06 single point (4 atoms, 64 k-points): 6 s on 16 vCPUs (AMD EPYC).", "r²SCAN+SOC single point with band energies (4 atoms, 72 k-points, with a search for the band edges over many further k-points): 12 s on 4 vCPUs (AMD EPYC).", "HSE06+SOC single point (4 atoms, 64 k-points): 18 s on 16 vCPUs (AMD EPYC).", "Together these used 7.2 vCPU-minutes."]}}